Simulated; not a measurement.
{"formula": "VFeRuSi", "space_group": "F-43m", "property": "magnetic ground state among collinear orders", "method": {"name": "r²SCAN", "program": "dft", "known_error": "On metals of V to Ni other than oxides and halides in our tests, it told rightly whether a magnet has a net moment or is an antiferromagnet in 82 of 96, made strong magnets' net moments 14% too large on average, and gave moments to 13 of 22 that have no magnetic order. Its competing phases and elements may have used any of our builds. Put on one zero, their energies agreed within 0.13 meV per atom in nine of ten, but about one magnetic run in fifty ended in another state."}, "notes": ["The moments are spins alone, and a site's is that within a sphere whose radius is about 0.4 of its atom's shortest bond.", "r²SCAN puts the magnetic metals Cr, Fe and Co too low in energy beside many of their compounds, so one that has been made can seem unstable, most of all where that element is among its competing phases.", "Plain r²SCAN's moments in the antiferromagnetic metals that we tested were about right where the measured ones are large, but 1 to 2 μB too high where those are about 2 μB or less. Plain r²SCAN also gives moments, small or large, to many metals that have no magnetic order."], "caution": "Some of these results are doubtful; see the notes after them.", "values": {"magnetic_order": "antiferromagnetic", "kind_of_order_is_decided_in_this_method": true, "net_moment_μB_per_formula_unit": 0.0, "site_moments_μB": {"Fe": [1.91, -1.91], "Ru": [0.04, -0.04]}, "list_of_orders": [{"order": "the ground state's order (spins opposed in 2/3 of the Fe–Fe pairs at 4.08 Å and none at 5.77 Å)", "energy_meV_per_magnetic_atom": -104}, {"order": "spins opposed in 2/3 of the Fe–Fe pairs at 4.08 Å and 1/3 at 5.77 Å", "energy_meV_per_magnetic_atom": -80}, {"order": "parallel spins on Fe with the smaller Fe opposed (0.7 to 2.0 μB on Fe)", "energy_meV_per_magnetic_atom": -17.7}, {"order": "parallel spins (1.2 μB on Fe)", "energy_meV_per_magnetic_atom": 0}]}, "structure": {"cell": {"a": 5.797}, "sites": [["V", "4a", 0, 0, 0], ["Fe", "4c", 0.25, 0.25, 0.25], ["Ru", "4d", 0.75, 0.75, 0.75], ["Si", "4b", 0.5, 0.5, 0.5]], "relaxed_in": "r²SCAN", "starting_structure": "a calculated one from the Open Quantum Materials Database"}, "ground_state": {"method": "r²SCAN", "program": "dft", "energy_above_hull_meV_per_atom": 38}, "notes_on_the_results": {"notes": ["By their coarse meshes of k-points, the list's energies can be several meV off.", "Spins are opposed in 2/3 of the Fe–Fe pairs at 4.10 Å and in none at 5.80 Å. The spins form alternating (100) layers, 2.9 Å apart.", "This is the lowest state found from eight collinear starts. The list's distances and energies, per Fe, are from rougher runs with fewer k-points, on the structure relaxed from parallel spins. With the two compared states relaxed and with the full k-points, this state lies 76 meV per Fe below the state whose large Fe spins are parallel. The list leaves out the state without moments, which lies at +224.", "In its magnetic order, a distortion strains the crystal by up to 1.9%, which is averaged out in the structure that is given."]}}